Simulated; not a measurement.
{"formula": "Ti8PdZn3", "space_group": "P4/mmm", "property": "surface energy and work function", "of": {"face": "(0 0 1)", "terminations": ["Ti, with Ti at 1.78 Å and Pd at 3.47 Å beneath it as cut", "Zn, with Ti at 1.71 Å, Ti at 3.51 Å, Zn at 5.22 Å, Ti at 6.93 Å and Ti at 8.73 Å beneath it as cut"]}, "method": {"name": "r²SCAN on a slab", "program": "dft", "known_error": "In our r²SCAN tests, work functions were 0.2 eV too low on average and up to 0.7 (37 faces of 16 crystals), and five elements' mean surface energies within 21% of measurement; compounds' are untested."}, "notes": ["The surface stress is rough: in our test on one face of a metal, it went from 0.8 to 1.9 N/m with the mesh and the thickness.", "The cut breaks 43.2 Ti–Zn (2.74 Å) and 10.8 Ti–Ti (3.40 Å) bonds per nm², for the two new faces together.", "The slab's two sides differ, so its energy and stress are their means, and any pair of numbers is in the order of the terminations.", "The slab is bare and stoichiometric. A learned potential (PET-OMat) chose its cut and starting positions, from which r²SCAN relaxed it, with its middle held. A reconstruction may have been missed, and no other thickness was tried."], "structure": {"cell": {"a": 3.044, "c": 20.775}, "sites": [["Ti", "2g", 0, 0, 0.1672], ["Ti", "2g", 0, 0, 0.3308], ["Ti", "2h", 0.5, 0.5, 0.0816], ["Ti", "2h", 0.5, 0.5, 0.4177], ["Pd", "1a", 0, 0, 0], ["Zn", "1b", 0, 0, 0.5], ["Zn", "2h", 0.5, 0.5, 0.2487]], "relaxed_in": "r²SCAN", "starting_structure": "a guess, made by putting other elements into another crystal's structure, and relaxing or resizing it with learned potentials", "slab": {"atoms": 12, "thickness_A": 20.8, "surface_cell": {"a": 3.04, "b": 3.04, "gamma": 90.0}}}, "values": {"mean_surface_energy_J_per_m2": 1.85, "work_function_eV": [3.66, 3.9], "mean_tensile_surface_stress_averaged_over_directions_N_per_m": 2.6, "outer_atoms_move_out_from_slab_middle_A": [{"Ti": -0.06}, {"Zn": 0.01}]}, "ground_state": {"method": "r²SCAN", "program": "dft", "energy_above_hull_meV_per_atom": 0, "magnetic_order": "none"}, "notes_on_the_results": {"notes": ["Another cut of this face gives 1.78 J/m², as the mean of its two sides."]}, "run_times": {"this_property": ["The learned potential PET-OMat, first guess at the structure, which DFT may not use (12 atoms): 9 s on 4 vCPUs (AMD EPYC).", "The learned potential PET-OMat, screening and relaxations of candidate slabs, 3 runs (at most 112 atoms): from 28 s (1 face) to 4.2 min (15 faces) on 16 vCPUs, summing to 5.8 min.", "r²SCAN relaxation in a fixed cell, 5 runs (cell with vacuum): from 23 s (12 atoms, 144 k-points, 4 steps) to 3.0 min (60 atoms, 24 k-points, 4 steps) on 16 vCPUs (Intel Xeon), summing to 8.6 min.", "r²SCAN single point, 2 runs (12 atoms, 324 k-points, cell with vacuum): 85 s to 1.9 min each on 4 vCPUs (Intel Xeon).", "r²SCAN single point, 6 runs: from 28 s (12 atoms, 1,296 k-points) to 3.0 min (60 atoms, 36 k-points, cell with vacuum) on 16 vCPUs (Intel Xeon), summing to 9.3 min.", "Together these used 6.5 vCPU-hours.", "These runs were for 5 cuts of its faces together."]}}